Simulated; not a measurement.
{"formula": "La2SnCl2", "space_group": "P-3m1", "property": "spin–orbit splittings at the band edges", "method": {"name": "r²SCAN with spin–orbit coupling", "program": "dft", "known_error": "In our tests on 11 semiconductors with no atom heavier than tellurium, r²SCAN's split-off energies were typically 5% under the measured ones (in Carrier and Wei, arXiv:cond-mat/0403409), while its gaps are usually too narrow, and its spin splittings have had only one test against measurement (Sakano et al., arXiv:1205.3005)."}, "notes": ["The bands, and so the gap, were made self-consistent with spin–orbit coupling, with no atom moved.", "The crystal has an inversion, which with time reversal keeps every level twofold, so no band's spins are split."], "caution": "The crystal's structure or ground state is in some doubt; see the notes after the results.", "structure": {"cell": {"a": 4.678, "c": 8.047}, "sites": [["La", "2d", "1/3", "2/3", 0.2236], ["Sn", "1a", 0, 0, 0], ["Cl", "2d", "1/3", "2/3", 0.6177]], "relaxed_in": "r²SCAN+rVV10", "starting_structure": "a calculated one from the Alexandria database"}, "values": {"r²SCAN_gap_without_the_coupling_eV": 0.59, "r²SCAN_gap_with_the_coupling_eV": 0.53, "valence_top_at": "Γ", "conduction_bottom_at": "M", "valence_spin_splitting_meV": 0, "valence_spin_splitting_coefficient_α_eV_Å": 0, "conduction_spin_splitting_meV": 0, "conduction_spin_splitting_coefficient_α_eV_Å": 0}, "ground_state": {"method": "r²SCAN+rVV10", "program": "dft", "energy_above_hull_meV_per_atom": 24, "magnetic_order": "none"}, "notes_on_the_results": {"notes": ["Without the coupling, neither edge is a threefold level that lies clear of the other bands, so no split-off energy is given.", "The remaining notes are on the crystal's structure and ground state.", "At its size, the gap in r²SCAN+rVV10 is typically 20 to 40% too narrow, by our tests, and can be under half the real one."]}, "run_times": {"this_property": ["r²SCAN single point, 2 runs (5 atoms): 6 s (75 k-points) and 8 s (288 k-points) on 4 vCPUs (Intel Xeon).", "r²SCAN single point with band energies, 5 runs (5 atoms, 196 k-points): from 5 s (bands at 6 k-points) to 8 s (bands at 22 k-points) on 4 vCPUs (Intel Xeon), summing to 33 s.", "r²SCAN+SOC single point with band energies (5 atoms, 144 k-points, with a search for the band edges over many further k-points): 6 s on 16 vCPUs (AMD EPYC).", "Together these used 4.7 vCPU-minutes."]}}